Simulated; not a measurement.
{"formula": "Mg6Pd5Bi", "space_group": "Immm", "property": "electric field gradients and quadrupole couplings", "method": {"name": "r²SCAN", "program": "our DFT code", "known_error": "In our tests on 74 crystals, 83 quadrupole couplings of various elements lay typically 10% from the measured ones, and within 25% four times in five, though small ones can be far off."}, "notes": ["The gradients are for atoms at rest. Vzz is the tensor's principal value of largest size. A coupling is the size of eQVzz/h, for the isotope's tabulated quadrupole moment Q (Stone, IAEA, INDC(NDS)-0833, 2021, and for Bi arXiv:2503.19488). A site's number counts its element's sites in the structure's order. The gradients are calculated with harder PAW data than usual, which can change the gradients at elements other than Bi by about a tenth.", "Spin–orbit coupling is left out, which can move the gradients at and beside Bi. In our tests it moved some heavy elements' by next to nothing, and Bi's in Bi₂Se₃ by over half."], "caution": "Some of these results are doubtful; see the notes after them.", "structure": {"cell": {"a": 4.459, "b": 6.859, "c": 13.483}, "sites": [["Mg", "4g", 0, 0.2165, 0], ["Mg", "8l", 0, 0.2676, 0.3254], ["Pd", "2b", 0, 0.5, 0.5], ["Pd", "4i", 0, 0, 0.1696], ["Pd", "4j", 0.5, 0, 0.3355], ["Bi", "2c", 0.5, 0.5, 0]], "relaxed_in": "r²SCAN", "starting_structure": "a calculated one from the Alexandria database"}, "values": {"sites": {"Mg1": {"Vzz_1e21_V_per_m2": -0.38, "asymmetry": 0.45, "isotope": "25Mg", "quadrupole_coupling_size_MHz": 1.85, "highest_NQR_line_MHz": 0.536}, "Mg2": {"Vzz_1e21_V_per_m2": 0.52, "asymmetry": 0.36, "isotope": "25Mg", "quadrupole_coupling_size_MHz": 2.5, "highest_NQR_line_MHz": 0.733}, "Pd1": {"Vzz_1e21_V_per_m2": 4.32, "asymmetry": 0.66, "isotope": "105Pd", "quadrupole_coupling_size_MHz": 69.0, "highest_NQR_line_MHz": 19.3}, "Pd2": {"Vzz_1e21_V_per_m2": 2.61, "asymmetry": 0.41, "isotope": "105Pd", "quadrupole_coupling_size_MHz": 41.7, "highest_NQR_line_MHz": 12.1}, "Pd3": {"Vzz_1e21_V_per_m2": -0.92, "asymmetry": 0.87, "isotope": "105Pd", "quadrupole_coupling_size_MHz": 14.7, "highest_NQR_line_MHz": 3.96}, "Bi": {"Vzz_1e21_V_per_m2": 15.2, "asymmetry": 0.1, "Vzz_axis": "along c", "isotope": "209Bi", "quadrupole_coupling_size_MHz": 155, "highest_NQR_line_MHz": 25.8}}}, "ground_state": {"method": "r²SCAN", "program": "our DFT code", "energy_above_hull_meV_per_atom": 65, "magnetic_order": "none"}, "notes_on_the_results": {"notes": ["At Bi, a coarser mesh of k-points changes the gradient by 9%.", "By Löwdin's projections, Bi's p orbital along the axis of Vzz holds 1.39 electrons, and the two across it 1.48 each on average. These counts move charge from anions to cations, so they compare only between sites with like neighbours, and to about 0.03 electron. In our tests an imbalance of under 0.2 electron followed the gradient poorly.", "The gradient at Pd1, Pd2 and Pd3 is what is left of large parts that cancel. In our repeats of gradients over 0.3 × 10²¹ V/m² that passed our other checks, our DFT code's and VASP's sizes differed by over a quarter at 3 of 36 sites of Pd and 12 of 55 of Pt.", "At Mg1, Mg2, Pd1, Pd2 and Pd3, a coarser mesh of k-points may change the gradient by up to a quarter, or by 0.04 × 10²¹ V/m² where it is small.", "Where the asymmetry is near 1, Vzz's sign and axis say little."]}, "run_times": {"this_property": ["Our DFT code, r²SCAN single point with electric field gradients (12 atoms, 960 k-points, 800 eV cutoff): 25 s on 16 vCPUs (AMD EPYC).", "Our DFT code, r²SCAN single point with electric field gradients (12 atoms, 432 k-points, 800 eV cutoff): 54 s on 4 vCPUs (AMD EPYC).", "Our DFT code, r²SCAN single point (12 atoms, 432 k-points): 35 s on 4 vCPUs (AMD EPYC).", "Together these used 13 vCPU-minutes."]}}